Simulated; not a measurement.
{"subject": "a clean grain boundary", "material": "Os (hcp)", "boundary": "Σ13 (31-40)[0001] symmetric tilt boundary", "method": "Plane-wave PAW DFT in our DFT code, at 0 K, without vibrations or spin–orbit coupling. The cell is a periodic bicrystal of 72 atoms, with two equivalent boundaries about 12 Å apart. r²SCAN relaxed its atoms (to 0.01 eV/Å, from a shaken start in place of the program's test for saddles) and its third vector, with the other two held at r²SCAN's bulk lattice. The boundary's energy is the bicrystal's excess over the perfect crystal, on the same k-points in the plane. The work of separation is the energy to part one boundary into two faces in the same repeat, so it has no plastic work and no larger reconstruction. The faces are as the cut leaves them, and may keep part of the boundary. r²SCAN relaxed the faces on a coarser mesh, and their energy is on the bicrystal's. The values in PBEsol and RPBE are single points on r²SCAN's structures, scaled evenly to each method's own bulk volume. The bicrystal's mesh has 80 k-points, a Gaussian smearing of 0.15 eV is extrapolated to none, and the smooth cutoff's middle is 540 eV in r²SCAN, 450 eV in PBEsol and 450 eV in RPBE. The search for lower electronic states was on for these energies.", "search": "Potentials only proposed the structures. 620 trials, many with annealing, varied the grains' slide and the boundary's number of atoms, in repeats of up to 2 coincidence cells. Most ran on the learned potential NEP89, and the learned potential PET-MAD ranked the best. The first two searches, which were independent, ended on the same energy. r²SCAN relaxed 3 candidates, and this is the lowest that ended soundly, or the simplest within 0.003 J/m² plus 0.7% of it. The cut is the weakest that the potential found among 65 flat and wavy ones, with the two weakest compared in r²SCAN.", "lab_check": "This sort missed its lab check, of clean boundaries in metals. The median of three of our higher-energy boundaries stood for a polycrystal. The energies were measured hot, and ours are at 0 K. Works of separation are unchecked.", "our_tests": "These are of samples from all our crystals. Of 62 boundaries searched again, about three times as long and from other seeds, 4 fell by 3 to 5% in energy and no other by over 1%. In 30, grains 1.7 times as thick changed the energy by 1.3% on average (at most 6.5%), and the excess volume by 0.03 Å (10% of its mean). Relaxing 13 again, with no symmetry and the program's own tolerances and test for saddles, left 12 within 0.5%, while one grain of the other transformed. On six, VASP's r²SCAN was within 3% of our DFT code's in the work of separation, and in the energy within 4%, or 0.003 J/m² for a twin of 0.02.", "geometry": {"relation": "The upper grain is the lower one turned by 180° about the boundary's normal.", "disorientation_deg": 27.8, "lower_grain's_directions": {"x": "[0001]", "y": "[5-720]"}, "r²SCAN_lattice_constants_A": [2.738, 2.738, 4.318], "in_series": ["symmetric tilt about [0001], at 32.2° (the tilt angle, which is 0° on (11-20))", "twins by 180° about the boundary's normal"]}, "boundary_energy_J_m2": {"r²SCAN": 2.424, "PBEsol": 2.53, "RPBE": 2.226}, "work_of_separation_J_m2": {"r²SCAN": 5.98, "PBEsol": 6.31, "RPBE": 5.12}, "agreement": "The methods agree on the sign of the boundary's energy, and span 13% of r²SCAN's value. The methods agree on the sign of the work of separation, and span 20% of r²SCAN's value.", "r²SCAN_plain_faces": {"about": "r²SCAN relaxed the perfect crystal's slab, 14 Å thick or more and in its smallest repeat, at the flat cut on this plane that the potential found weakest. Where the grains' planes differ, it's the mean of their two slabs. The work to those faces is the work of that cleaving less the boundary's energy.", "work_of_cleaving_the_perfect_crystal_J_m2": 8.25, "work_of_separation_to_those_faces_J_m2": 5.83}, "r²SCAN_form": {"about": "A bond joins atoms within 3.28 Å. An atom is disturbed if its nearest shells, of twelve or more atoms, lie, as a root mean square, over a tenth of the shortest bond from their places in either grain. A hole's radius is the distance from its middle to the nearest nucleus. Counts are for one boundary.", "excess_volume_A3_per_A2": 0.35, "repeat_in_coincidence_cells": 1, "repeat's_area_A2": 42.6, "the_boundary's_plane_is": "a glide plane", "disturbed_atoms_per_nm2": 32.8, "net_bonds_missing_per_nm2": 9.4, "bonds_cut_in_separation_per_nm2": 51.6, "shortest_distances_A": {"bicrystal": {"Os–Os": 2.45}, "bulk": {"Os–Os": 2.68}}, "roomiest_hole's_radius_A": {"bicrystal": 2.05, "bulk": 1.91}}, "r²SCAN_sites": {"about": "The 11 most disturbed of the boundary's unlike sites, and then the bulk's.", "columns": ["element", "height_over_the_boundary_A", "in_each_repeat", "bonds", "shortest_bond_A", "mean_bond_A", "voronoi_volume_A3", "bader_charge_e"], "rows": [["Os", 0.57, 2, 11, 2.45, 2.74, 14.7, -0.02], ["Os", 0.68, 2, 11, 2.65, 2.71, 14.5, -0.04], ["Os", 0.92, 2, 12, 2.49, 2.83, 15.8, -0.06], ["Os", 1.05, 2, 13, 2.71, 2.89, 16.7, -0.01], ["Os", 2.0, 2, 11, 2.63, 2.69, 14.5, 0.0], ["Os", 1.86, 2, 11, 2.45, 2.67, 13.9, 0.02], ["Os", 2.56, 2, 11, 2.65, 2.71, 14.8, 0.03], ["Os", 2.28, 2, 12, 2.65, 2.76, 14.7, 0.01], ["Os", 3.09, 2, 12, 2.6, 2.7, 13.9, -0.01], ["Os", 3.29, 2, 12, 2.62, 2.71, 13.9, 0.0], ["Os", 3.82, 2, 12, 2.63, 2.72, 14.2, 0.03], ["Os", "bulk", null, 12, 2.68, 2.71, 14.0, 0.0]]}, "r²SCAN_other_forms": [{"repeat_in_coincidence_cells": 1, "boundary_energy_J_m2": 2.545, "excess_volume_A3_per_A2": 0.4}, {"repeat_in_coincidence_cells": 1, "boundary_energy_J_m2": 2.632, "excess_volume_A3_per_A2": 0.39}], "r²SCAN_structure": {"about": "The relaxed bicrystal, in Cartesian Å. One boundary lies at z = 12.19, and the other at about 0.", "cell": [[4.318, 0.0, 0.0], [0.0, 9.872, 0.0], [0.0, 0.0, 24.375]], "atoms": ["Os 3.24 2.30 0.57", "Os 1.08 8.18 0.68", "Os 3.24 9.71 0.92", "Os 1.08 5.50 1.05", "Os 3.24 6.99 1.86", "Os 1.08 2.84 2.00", "Os 3.24 4.37 2.28", "Os 1.08 0.19 2.56", "Os 3.24 1.65 3.09", "Os 1.08 7.38 3.29", "Os 3.24 8.91 3.64", "Os 1.08 4.74 3.82", "Os 3.24 6.24 4.39", "Os 1.08 2.08 4.60", "Os 3.24 3.61 4.94", "Os 1.08 9.31 5.16", "Os 3.24 0.94 5.72", "Os 1.08 6.64 5.91", "Os 3.24 8.17 6.27", "Os 1.08 3.99 6.47", "Os 3.24 5.50 7.03", "Os 1.08 1.33 7.25", "Os 3.24 2.85 7.59", "Os 1.08 8.57 7.79", "Os 3.24 0.19 8.37", "Os 1.08 5.90 8.55", "Os 3.24 7.42 8.90", "Os 1.08 3.28 9.10", "Os 3.24 4.74 9.63", "Os 1.08 0.56 9.91", "Os 3.24 2.10 10.18", "Os 1.08 7.82 10.33", "Os 3.24 9.31 11.14", "Os 1.08 5.10 11.26", "Os 3.24 6.63 11.50", "Os 1.08 2.64 11.61", "Os 1.08 7.57 12.76", "Os 3.24 1.69 12.87", "Os 1.08 0.16 13.11", "Os 3.24 4.37 13.24", "Os 1.08 2.88 14.05", "Os 3.24 7.03 14.19", "Os 1.08 5.50 14.47", "Os 3.24 9.68 14.74", "Os 1.08 8.22 15.28", "Os 3.24 2.49 15.48", "Os 1.08 0.96 15.82", "Os 3.24 5.13 16.01", "Os 1.08 3.64 16.58", "Os 3.24 7.79 16.79", "Os 1.08 6.27 17.13", "Os 3.24 0.56 17.35", "Os 1.08 8.93 17.90", "Os 3.24 3.23 18.10", "Os 1.08 1.70 18.46", "Os 3.24 5.88 18.66", "Os 1.08 4.37 19.22", "Os 3.24 8.54 19.43", "Os 1.08 7.02 19.77", "Os 3.24 1.30 19.98", "Os 1.08 9.68 20.56", "Os 3.24 3.97 20.74", "Os 1.08 2.45 21.08", "Os 3.24 6.59 21.28", "Os 1.08 5.13 21.82", "Os 3.24 9.31 22.10", "Os 1.08 7.77 22.37", "Os 3.24 2.06 22.52", "Os 1.08 0.56 23.33", "Os 3.24 4.77 23.45", "Os 1.08 3.25 23.69", "Os 3.24 7.23 23.80"]}, "notes_on_the_results": {"doubts": ["In r²SCAN the cleaved cell is spin-polarised."]}, "run_times": ["search for the boundary's low forms, on the learned potential NEP89 (in LAMMPS) and the learned potential PET-MAD, 2 runs: 265 to 409 s each on 16 vCPUs (AMD EPYC, Intel Xeon).", "r²SCAN relaxation of the bulk, in our DFT code (2 atoms): 34 s on 16 vCPUs (AMD EPYC).", "r²SCAN relaxation of one form of the boundary, with single points of it and of the perfect crystal, in our DFT code, 3 runs (72 atoms): 511 to 1,732 s each on 16 vCPUs (Intel Xeon).", "r²SCAN single points of the bicrystal and the perfect crystal, in our DFT code, 3 runs (72 atoms): 73 to 96 s each on one H100.", "search for the weakest cut, on the learned potential PET-MAD (72 atoms): 52 s on 16 vCPUs (Intel Xeon).", "r²SCAN relaxation and single point of the cleaved cell, in our DFT code, 3 runs (44 to 72 atoms): 106 to 155 s each on one H100.", "PBEsol relaxation of the bulk, in our DFT code (2 atoms): 21 s on 16 vCPUs (AMD EPYC).", "PBEsol single points of the bicrystal and the perfect crystal, in our DFT code (72 atoms): 40 s on one H100.", "PBEsol single point of the cleaved cell, in our DFT code (72 atoms): 20 s on one H100.", "RPBE relaxation of the bulk, in our DFT code (2 atoms): 18 s on 16 vCPUs (AMD EPYC).", "RPBE single points of the bicrystal and the perfect crystal, in our DFT code (72 atoms): 31 s on one H100.", "RPBE single point of the cleaved cell, in our DFT code (72 atoms): 27 s on one H100.", "search for the perfect crystal's weakest flat cut, on the learned potential PET-MAD (44 atoms): 21 s on 8 vCPUs (Intel Xeon)."]}